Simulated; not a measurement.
{"formula": "NaNpI4", "space_group": "C2/m", "property": "magnetic ordering temperature, exchange couplings and magnons", "method": {"name": "r²SCAN+rVV10 fit to collinear orders' energies, with a classical Monte Carlo", "program": "The DFT code and UppASD 6.0.2", "known_error": "Our tests had too few crystals with such spins to give its error."}, "notes": ["These values belong to the calculated collinear order, which may well not be the real one, and another order would have others.", "The couplings are from the energies of collinear orders, with the relaxed crystal held. 18 runs were made, in cells of up to 24 atoms. The k-meshes have 12 to 27 points.", "The Curie–Weiss temperature is much rougher than an ordering temperature, and can have the wrong sign where couplings compete.", "With the same couplings, quantum spins S would have mean-field and Curie–Weiss temperatures (S + 1)/S times as large as these classical ones.", "The remaining notes are on the crystal's structure and ground state.", "A partly filled 5f shell has several states in r²SCAN, and a calculation can end in one that is up to 0.1 eV per atom above the lowest, with another gap and another ranking of the magnetic orders.", "The ground state's moments on neptunium are the spins alone, without the orbital moments that spin–orbit coupling brings. The real moments on neptunium, and their order, may be quite different, or they may vanish.", "r²SCAN puts the filled 5f levels of neptunium too high and the empty ones too low, so the real gap may be much wider than r²SCAN's, as it was by 1.5 to 2 eV in our tests of three dioxides.", "With spin–orbit coupling a gap in r²SCAN+rVV10 is usually too narrow, so it needn't be nearer the real one than the gap without.", "r²SCAN+rVV10 can choose the wrong magnetic order, or give one to a crystal that really has none."], "caution": "Some of these results are doubtful; see the notes after them.", "values": {"curie_temperature_K": null}, "structure": {"cell": {"a": 15.88, "b": 4.537, "c": 7.765, "beta": 118.83}, "sites": [["Na", "2a", 0, 0, 0], ["Np", "2d", 0, 0.5, 0.5], ["I", "4i", 0.1312, 0, 0.4734], ["I", "4i", 0.3752, 0, 0.0507]], "relaxed_in": "r²SCAN+rVV10", "starting_structure": "a calculated one from the Alexandria database"}, "ground_state": {"method": "r²SCAN+rVV10", "program": "dft", "energy_above_hull_meV_per_atom": 23, "magnetic_order": "ferromagnetic", "kind_of_order_is_decided_in_this_method": false}, "notes_on_the_results": {"notes": ["The fit is too poor for any of the figures below to be given as a value. Such a misfit comes from couplings of more than two spins, from orbitals that are filled differently in different orders, or from longer couplings than could be fitted.", "They are fitted to E = −Σ J e·e over pairs of unit vectors, so a positive J favours parallel spins. There are 6 couplings, out to 9.1 Å, which take in those of longer bonds. Of the couplings, 5 are too small to tell from none, and taken as none. The fit misses the energies by 48 meV per spin, where those energies span 230 meV per spin. The spins are Np 4.0 μB, by the orders' net moments. Spin–orbit coupling is left out, and the functional describes the f moments of Np badly, so what follows may be far from the truth.", "The chief couplings in meV, each with the first atom's number of such neighbours: Np–Np +15.2 (4 at 8.31 Å).", "All of one atom's couplings add up to: Np +61.0 meV.", "In the model this order is stable against every small turn, so no spiral, canting or other order lies lower.", "In a classical Monte Carlo (UppASD) it orders at 99 K, against 236 K in mean field. In one direction its order has next to no stiffness, since its layers or chains are hardly coupled or since couplings cancel, and a lone layer or chain of such spins never quite orders. So the Monte Carlo's figure is only an estimate: the temperature at which the order spreads across the finite sample that was simulated, or across one of its layers. Whether and where the real crystal orders would depend on its anisotropy and on quantum fluctuations, which are left out. The Curie–Weiss temperature is +236 K for these classical spins.", "Magnons, by UppASD's linear spin-wave theory without anisotropy: their band is 61 meV wide, and the long waves depend too much on distant couplings to be settled.", "The remaining notes are on the crystal's structure and ground state.", "The magnetic order is undecided, since the lowest states are too close to rank with confidence."]}, "run_times": {"this_property": ["r²SCAN+rVV10 single point, 6 runs (12 atoms, spin-polarised): from 2.0 min (25 k-points) to 4.8 min (20 k-points) on 4 vCPUs (Intel Xeon), summing to 22 min.", "r²SCAN+rVV10 single point, 12 runs (spin-polarised): from 2.3 min (12 atoms, 3×3×3 k-mesh) to 27 min (24 atoms, 12 k-points) on 16 vCPUs (Intel Xeon), summing to 1.9 h.", "UppASD, classical Heisenberg Monte Carlo temperature scan with the model's ground state and spin waves (1 spin and 2 couplings per cell, supercells of some thousands of spins): 19 s on 16 vCPUs (Intel Xeon).", "Together these used 31 vCPU-hours."]}}